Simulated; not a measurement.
{"material": "amorphous In₂O₃", "defect": "Pd in place of In", "method": "These results are calculated by density functional theory, in the hybrid HSE06 unless a key names another functional. The film is modelled by 6 periodic cells, with no surface, which were chosen from 8 for a low energy and a wide gap. First the learned potential PET-MAD-S 1.6 quenched them from the melt at about 60 K/ps, with springs to keep hot anions from pairing. r²SCAN then aged each by keeping whichever of over 100 local disturbances lowered it, and r²SCAN+rVV10 relaxed it to zero stress. Plain r²SCAN then relaxed its atoms once more. Each site is a random In atom of a cell. The film only relaxes about the defect, and isn't melted or annealed with it, so an impurity that was there during growth may be bonded otherwise. Our plane-wave PAW DFT code relaxed each charge at fixed volume and spin, first in r²SCAN (500 eV) from distorted starts and from the neighbouring charges' structures, and then in HSE06 (450 eV) from the best of those, at the k-point (¼, ¼, ¼), with Γ too for the band edges. Spin–orbit coupling and zero-point motion are left out. Charged cells have Kumagai and Oba's correction, and vertical levels that of Gake et al., both in our own code, with the film's dielectric constants from perturbation theory in r²SCAN, at Γ in one to three of its cells.", "known_error": "In our tests, mostly on vacancies, H and main-group guests in oxides and nitrides, a site's thermodynamic level in HSE06 moved by 0.05 eV in VASP at the same structures (root mean square), by 0.2 in a cell four times as large, and by 0.2 with 60% more starts, which moved a mean of six sites by 0.1. Most hardly moved, and a few by 1 eV or more. Those starts moved HSE06's vertical levels by 0.4 eV, and formation energies in both HSE06 and r²SCAN by 0.2, apart from two sites in Si₃N₄. Where we compared them, HSE06's gaps of such cells lay from about 1.5 eV under measured ones (SiO₂ and AlN) to about 1 over (Nb₂O₅), so whether a level near an edge is in a real film's gap isn't settled.", "check_against_measurements": "In HSE06, eleven vertical levels in amorphous oxides were 0.9 eV from measured absorption, photoemission and detrapping energies (root mean square), which misses our bar of 0.6, though an absorption also has the attraction that these leave out. The error in a change was 1.2 eV, against 2.1 for predicting none. HSE06's thermodynamic levels in two silicate glasses failed against redox potentials in melts: under 80% of pairs were in order, and changes were worse than predicting none. A melt compensates each charge and these cells don't, and the errors follow the defect's charge, by about 1 eV for each unit.", "definitions": "A level is the Fermi level at which two relaxed charges are equal in energy, whatever barrier lies between them. A vertical level keeps the atoms of its first charge, and has no attraction between electron and hole. Each method's edges are its own highest filled and lowest empty levels of the same cell with nothing added. They can be tail states, and they and the film's own traps can lie on the miscoordinated atoms that a fast quench leaves. U is the level at which a charge gains an electron less that at which it loses one. It is given only at sites where every carrier is on or beside the defect, and the spin on the Pd changes in both steps with no bond between anions made or broken, so its mean needn't be the difference of the mean levels. A carrier counts as spread if under about half of it lies in a sphere of 15 atoms' volume. So small a cell can't hold a shallow, hydrogen-like state. A state with no unpaired electron is spin-restricted. Each method has its own state of each charge, which is the lowest that it found, except that one with a spread carrier has to be 0.7 eV lower to count, and one with a carrier trapped elsewhere 0.5 eV. Charges that weren't tried can be lower, as the film itself can trap further carriers. A bond is any contact within 0.45 Å of the covalent radii's sum that no third atom bridges at over 80°. Formation energies have the Fermi level at the method's own valence edge, and exchange atoms with fcc Pd and tetragonal In. They leave out what the glass itself gained, where undoing the defect shows a gain. If the Pd held all the change, its formal valence would be the charge plus 3. An atom's spin or share is that in its Voronoi cell.", "charges_tried": ["+1", "0", "−1", "−2", "−3"], "site": "3 of 6", "place_angstrom": [8.75, 7.3, 1.02], "bonds_of_the_In_that_was_there_in_r2scan": "O at 2.14, O at 2.16, O at 2.17, O at 2.17, O at 2.22, O at 2.28 Å", "the_host_cells_atoms_by_number_of_bonds_in_r2scan": {"In": {"5": 12, "6": 27, "7": 3}, "O": {"3": 9, "4": 54}}, "structure_before_relaxing_made_from_the_r2scan_host": {"lattice_angstrom": [[11.157, -0.24, 0.018], [-0.244, 11.034, -0.193], [0.017, -0.194, 11.084]], "positions_angstrom": {"In1": [0.47, 8.95, 3.51], "In2": [3.55, 8.64, 10.26], "In3": [1.09, 5.48, 7.4], "In4": [9.21, 4.5, 9.95], "In5": [7.95, 6.46, 6.85], "In6": [1.01, 10.67, 9.83], "In7": [0.74, 6.39, 1.38], "In8": [0.86, 4.03, 4.41], "In9": [8.56, 1.21, 9.35], "In10": [11.67, 1.39, 7.48], "In11": [6.11, 6.5, 10.21], "In12": [6.25, 3.25, 8.93], "In13": [3.61, 3.58, 2.26], "In14": [5.99, 6.28, 3.59], "In15": [4.14, 3.35, 5.49], "In16": [9.55, 10.64, 0.84], "In17": [5.46, 0.88, 3.47], "In18": [9.49, 3.65, 6.98], "In19": [9.84, 6.18, 4.03], "In20": [6.58, 3.97, 1.04], "In21": [2.51, 0.36, 5.22], "In22": [7.52, 0.49, 6.23], "In23": [6.46, 9.7, 0.56], "In24": [5.17, 8.95, 5.55], "In25": [7.95, 8.87, 3.91], "In26": [1.12, 2.9, 10.88], "In27": [4.37, 0.89, 0.36], "In28": [7.74, 9.24, 8.67], "In29": [1.61, 0.7, 2.09], "In30": [5.0, 0.0, 8.32], "In31": [10.63, 7.41, 9.22], "In32": [3.22, 5.49, 10.63], "In33": [4.6, 6.03, 7.37], "In34": [2.7, 6.57, 4.72], "In35": [7.37, 3.56, 4.64], "In36": [2.17, 9.01, 7.15], "In37": [3.51, 8.71, 2.14], "In38": [9.76, 3.06, 2.04], "In39": [10.11, 0.87, 4.12], "In40": [3.2, 2.87, 8.47], "In41": [10.21, 9.56, 6.38], "O42": [4.48, 7.74, 3.77], "O43": [10.48, 7.41, 2.28], "O44": [2.34, 7.29, 11.41], "O45": [11.59, 2.15, 3.17], "O46": [0.45, 10.48, 7.79], "O47": [2.77, 2.06, 6.6], "O48": [2.87, 4.49, 3.97], "O49": [7.67, 5.64, 0.16], "O50": [9.03, -0.25, 7.83], "O51": [0.63, 6.06, 5.23], "O52": [3.76, 10.48, 6.22], "O53": [8.0, 10.67, 10.46], "O54": [8.98, 1.17, 2.35], "O55": [1.64, 1.67, 9.26], "O56": [5.71, 4.85, 5.12], "O57": [0.26, 1.12, 0.41], "O58": [8.79, 10.46, 4.99], "O59": [6.82, 1.4, 8.03], "O60": [1.27, 7.44, 8.21], "O61": [9.19, 7.98, 7.71], "O62": [7.86, 4.43, 8.14], "O63": [9.8, 8.12, 4.79], "O64": [3.57, 1.82, 3.9], "O65": [5.04, 8.04, 0.63], "O66": [2.92, 9.96, 8.8], "O67": [5.2, 10.19, 10.09], "O68": [8.83, 2.22, 5.49], "O69": [5.4, 2.26, 1.7], "O70": [1.91, 7.46, 2.98], "O71": [3.68, 7.68, 6.34], "O72": [5.12, 5.07, 2.12], "O73": [2.73, 2.16, 1.0], "O74": [2.94, 5.16, 6.44], "O75": [2.05, 4.72, 1.01], "O76": [7.92, 3.87, 2.69], "O77": [4.59, 1.72, 9.54], "O78": [6.85, 7.59, 5.31], "O79": [4.83, 3.87, 7.57], "O80": [2.47, 10.46, 0.33], "O81": [7.9, 6.83, 2.96], "O82": [4.1, 6.83, 9.28], "O83": [-0.35, 10.62, 2.59], "O84": [10.3, 5.34, 8.24], "O85": [6.23, 9.78, 7.26], "O86": [6.24, 10.34, 4.36], "O87": [10.07, 2.36, 8.57], "O88": [10.81, 4.73, 2.88], "O89": [7.68, 2.82, 10.48], "O90": [2.0, 4.4, 9.26], "O91": [10.4, 3.61, 0.18], "O92": [8.73, 5.08, 5.48], "O93": [10.6, 9.11, 10.46], "O94": [0.36, 3.59, 6.43], "O95": [6.38, 6.82, 8.09], "O96": [7.57, 8.02, 10.38], "O97": [6.04, 2.02, 5.14], "O98": [8.12, 9.28, 1.8], "O99": [5.14, -0.52, 1.96], "O100": [1.11, 9.32, 5.44], "O101": [5.18, 4.52, 10.42], "O102": [0.42, 0.77, 5.58], "O103": [10.32, 6.18, 10.9], "O104": [2.32, 10.29, 3.16], "Pd105": [8.75, 7.3, 1.02]}}, "gap_in_hse06_ev": 2.2, "gap_in_r2scan_ev": 1.2, "levels": [{"charges": "+1/0", "above_valence_edge_in_hse06_ev": 1.38, "below_conduction_edge_in_hse06_ev": 0.82, "above_valence_edge_in_r2scan_ev": 0.98}, {"charges": "0/−1", "above_valence_edge_in_hse06_ev": 1.5, "below_conduction_edge_in_hse06_ev": 0.7, "above_valence_edge_in_r2scan_ev": 1.08}, {"charges": "−1/−2", "above_valence_edge_in_hse06_ev": null, "below_conduction_edge_in_hse06_ev": null, "notes_on_hse06": ["Here there is no value, as a carrier is spread over the cell at charge −2."]}, {"charges": "−2/−3", "above_valence_edge_in_hse06_ev": null, "below_conduction_edge_in_hse06_ev": null, "notes_on_hse06": ["Here there is no value, as a carrier is spread over the cell at charge −2 and −3."]}], "vertical_levels": [{"from_charge": "+1", "to_charge": "0", "above_valence_edge_in_hse06_ev": 3.1, "below_conduction_edge_in_hse06_ev": -0.9, "notes_on_hse06": ["Here it lies within the conduction band."]}, {"from_charge": "0", "to_charge": "+1", "above_valence_edge_in_hse06_ev": -0.18, "below_conduction_edge_in_hse06_ev": 2.38, "notes_on_hse06": ["Here it lies within the valence band."]}, {"from_charge": "0", "to_charge": "−1", "above_valence_edge_in_hse06_ev": 2.62, "below_conduction_edge_in_hse06_ev": -0.42, "notes_on_hse06": ["Here it lies within the conduction band."]}, {"from_charge": "−1", "to_charge": "0", "above_valence_edge_in_hse06_ev": 0.64, "below_conduction_edge_in_hse06_ev": 1.56}], "u_by_charge_in_hse06_ev": {"0": 0.13}, "gained_by_the_glass_itself_in_hse06_ev": 0.13, "gained_by_the_glass_itself_in_r2scan_ev": 0.05, "states_in_hse06": [{"charge": "+1", "unpaired_electrons": 0, "carriers": "on or beside the defect", "lowest_of_the_charges_tried_at_fermi_levels": "below 1.38 eV", "formation_energy_in_r2scan_ev": 3.25, "correction_included_in_hse06_ev": 0.09, "bonds_of_the_added_Pd": "O at 1.92, O at 1.94, O at 1.99, O at 2.05, O at 2.09 Å", "other_minima": [{"uncorrected_energy_over_this_in_hse06_ev": 0.78, "unpaired_electrons": 2, "carriers": "some trapped elsewhere in the film"}], "unpaired_electrons_tried_in_either_method": [0, 2, 4], "starts": {"HSE06": 2, "r²SCAN": 22}, "largest_force_ev_per_angstrom": 0.014, "relaxed_positions_of_atoms_that_moved_over_0.15_angstrom": {"In8": [0.85, 4.2, 4.35], "In10": [11.68, 1.67, 7.41], "In16": [9.49, 10.84, 0.93], "In19": [9.58, 6.24, 3.81], "In36": [2.15, 8.8, 7.23], "O43": [10.46, 7.55, 2.13], "O46": [0.24, 9.65, 8.27], "O51": [0.76, 6.13, 5.28], "O60": [1.44, 7.21, 8.36], "O81": [7.86, 6.98, 2.8], "O88": [10.8, 4.88, 2.85], "O93": [10.18, 8.83, 10.84], "O94": [0.29, 3.69, 6.33], "O100": [1.1, 9.38, 5.58], "O102": [0.39, 0.69, 5.78], "O103": [10.24, 6.31, 10.89], "Pd105": [9.09, 7.82, 0.78]}}, {"charge": "0", "unpaired_electrons": 1, "carriers": "on or beside the defect", "lowest_of_the_charges_tried_at_fermi_levels": "above 1.38 eV and below 1.50 eV", "formation_energy_in_r2scan_ev": 4.23, "bonds_of_the_added_Pd": "O at 1.97, O at 1.98, O at 2.02, O at 2.02, O at 2.41 Å", "atoms_with_most_spin": [{"atom": "Pd105", "spin": 0.63}, {"atom": "O98", "spin": 0.21, "from_the_added_atom_angstrom": 2.4, "bonds": "In at 2.14, In at 2.15, In at 2.21, Pd at 2.41 Å"}], "other_minima": [{"uncorrected_energy_over_this_in_hse06_ev": 0.98, "unpaired_electrons": 3}], "unpaired_electrons_tried_in_either_method": [1, 3], "starts": {"HSE06": 3, "r²SCAN": 17}, "largest_force_ev_per_angstrom": 0.026, "relaxed_positions_of_atoms_that_moved_over_0.15_angstrom": {"In5": [7.97, 6.73, 6.58], "In11": [6.2, 6.39, 10.01], "In14": [5.83, 6.32, 3.54], "In17": [5.6, 1.0, 3.44], "In19": [9.96, 6.15, 4.19], "In21": [2.62, 0.61, 5.18], "In36": [2.05, 9.07, 7.09], "In37": [3.54, 8.94, 2.22], "In41": [10.1, 9.42, 6.46], "O43": [10.42, 7.41, 2.49], "O44": [2.06, 7.15, 11.1], "O47": [2.82, 2.21, 6.53], "O52": [3.61, 10.51, 6.23], "O61": [9.16, 7.98, 7.9], "O62": [7.92, 4.3, 8.31], "O63": [9.29, 7.81, 5.2], "O64": [3.7, 1.95, 3.89], "O65": [4.78, 8.1, 0.74], "O78": [6.61, 7.63, 5.2], "O84": [10.38, 5.29, 8.41], "O95": [6.44, 6.63, 7.9], "O96": [7.26, 8.09, 10.25], "O100": [0.76, 9.0, 5.46], "O103": [10.22, 6.22, 11.07], "Pd105": [8.84, 6.9, 1.34]}}, {"charge": "−1", "unpaired_electrons": 0, "carriers": "on or beside the defect", "lowest_of_the_charges_tried_at_fermi_levels": "above 1.50 eV", "formation_energy_in_r2scan_ev": 5.32, "correction_included_in_hse06_ev": 0.13, "bonds_of_the_added_Pd": "O at 2.00, O at 2.00, O at 2.02, O at 2.04 Å", "unpaired_electrons_tried_in_either_method": [0, 2], "starts": {"HSE06": 1, "r²SCAN": 16}, "largest_force_ev_per_angstrom": 0.02, "relaxed_positions_of_atoms_that_moved_over_0.15_angstrom": {"In5": [8.01, 6.79, 6.55], "In11": [6.25, 6.37, 10.0], "In14": [5.87, 6.36, 3.51], "In17": [5.57, 1.01, 3.47], "In19": [9.95, 6.15, 4.13], "In21": [2.59, 0.6, 5.19], "In37": [3.54, 8.95, 2.24], "In41": [10.12, 9.45, 6.44], "O43": [10.46, 7.39, 2.46], "O44": [2.1, 7.16, 11.09], "O47": [2.8, 2.21, 6.53], "O52": [3.6, 10.52, 6.25], "O61": [9.17, 8.01, 7.88], "O62": [7.92, 4.21, 8.3], "O63": [9.34, 7.84, 5.16], "O64": [3.67, 1.95, 3.9], "O65": [4.78, 8.11, 0.77], "O78": [6.65, 7.7, 5.19], "O85": [6.1, 9.68, 7.34], "O86": [6.2, 10.48, 4.48], "O95": [6.49, 6.57, 7.89], "O96": [7.25, 8.09, 10.28], "O98": [7.95, 9.57, 1.91], "O100": [0.79, 9.01, 5.47], "O104": [2.28, 10.4, 3.27], "Pd105": [8.93, 6.68, 1.31]}}, {"charge": "−2", "unpaired_electrons": 1, "carriers": "some spread over the cell", "bonds_of_the_added_Pd": "O at 2.00, O at 2.00, O at 2.01, O at 2.04 Å", "atoms_with_most_spin": [{"atom": "In21", "spin": 0.02, "from_the_added_atom_angstrom": 7.5, "bonds": "O at 2.10, O at 2.11, O at 2.11, O at 2.13, O at 2.15 Å"}], "other_minima": [{"uncorrected_energy_over_this_in_hse06_ev": 1.04, "unpaired_electrons": 3}], "unpaired_electrons_tried_in_either_method": [1, 3], "starts": {"HSE06": 4, "r²SCAN": 14}, "largest_force_ev_per_angstrom": 0.023, "relaxed_positions_of_atoms_that_moved_over_0.15_angstrom": {"In5": [8.01, 6.79, 6.55], "In11": [6.24, 6.38, 10.01], "In14": [5.87, 6.36, 3.52], "In17": [5.57, 1.01, 3.46], "In21": [2.59, 0.6, 5.18], "In37": [3.54, 8.94, 2.23], "O43": [10.46, 7.39, 2.46], "O44": [2.1, 7.16, 11.09], "O47": [2.79, 2.21, 6.54], "O52": [3.6, 10.52, 6.25], "O61": [9.18, 8.02, 7.88], "O62": [7.92, 4.21, 8.3], "O63": [9.34, 7.84, 5.16], "O64": [3.67, 1.95, 3.89], "O65": [4.79, 8.1, 0.76], "O78": [6.65, 7.7, 5.19], "O85": [6.1, 9.69, 7.33], "O86": [6.2, 10.48, 4.47], "O95": [6.5, 6.58, 7.9], "O96": [7.26, 8.09, 10.27], "O98": [7.95, 9.56, 1.91], "O100": [0.79, 9.01, 5.47], "O104": [2.28, 10.39, 3.26], "Pd105": [8.93, 6.68, 1.31]}}, {"charge": "−3", "unpaired_electrons": 0, "carriers": "some spread over the cell", "bonds_of_the_added_Pd": "O at 2.00, O at 2.00, O at 2.01, O at 2.04 Å", "unpaired_electrons_tried_in_either_method": [0, 2], "starts": {"HSE06": 2, "r²SCAN": 10}, "largest_force_ev_per_angstrom": 0.024, "relaxed_positions_of_atoms_that_moved_over_0.15_angstrom": {"In5": [8.01, 6.78, 6.56], "In11": [6.24, 6.38, 10.01], "In14": [5.87, 6.35, 3.52], "In17": [5.57, 1.01, 3.46], "In21": [2.59, 0.6, 5.18], "In37": [3.54, 8.93, 2.22], "O43": [10.46, 7.39, 2.45], "O44": [2.1, 7.15, 11.09], "O47": [2.79, 2.21, 6.54], "O52": [3.6, 10.52, 6.24], "O61": [9.18, 8.02, 7.88], "O62": [7.92, 4.21, 8.3], "O63": [9.34, 7.84, 5.16], "O64": [3.67, 1.95, 3.89], "O65": [4.8, 8.08, 0.74], "O78": [6.65, 7.69, 5.2], "O85": [6.11, 9.7, 7.31], "O86": [6.21, 10.47, 4.46], "O95": [6.5, 6.59, 7.91], "O96": [7.28, 8.09, 10.27], "O98": [7.96, 9.55, 1.9], "O100": [0.79, 9.01, 5.47], "Pd105": [8.93, 6.68, 1.31]}}]}